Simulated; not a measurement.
{"formula": "RbTlClF", "space_group": "P3m1", "property": "relaxed structure and formation energy", "method": {"name": "r²SCAN+rVV10", "program": "our DFT code"}, "notes": ["A learned potential took the relaxation's first steps, and DFT finished it. No distortion of lower symmetry was looked for, except any that an order of spins or orbitals brings, so the crystal may be unstable against one.", "The values with spin–orbit coupling rest on a further run, with no atom moved. All the others leave it out. In our tests on six compounds, our DFT code and VASP differed by 0.01 eV per atom on average in the coupling's effect on the formation energy.", "The hull is built from a list of measured and predicted phases of these elements, in the same method. Most of those were relaxed by a learned potential and then loosely by DFT, which in a few left the potential's cell as it was.", "Without spin–orbit coupling, which lowers free atoms of Tl, Pb, Bi and Po, the cohesive energy is too high.", "The formation energy is relative to bcc Rb, hcp Tl, Cl₂ molecules and F₂ molecules.", "Our list of phases has no other structure of this formula, so none was compared.", "Without spin–orbit coupling, the gap in r²SCAN+rVV10 of a halide of Tl or Pb is typically about 10% too narrow.", "With spin–orbit coupling a gap in r²SCAN+rVV10 is usually too narrow, so it needn't be nearer the real one than the gap without."], "structure": {"cell": {"a": 4.073, "c": 7.342}, "sites": [["Rb", "1a", 0, 0, 0], ["Tl", "1b", "1/3", "2/3", 0.421], ["Cl", "1c", "2/3", "1/3", 0.6961], ["F", "1c", "2/3", "1/3", 0.1992]], "relaxed_in": "r²SCAN+rVV10", "before_relaxation": {"source": "a calculated one from the Alexandria database", "space_group": "P3m1", "cell": {"a": 4.213, "c": 7.489}, "sites": [["Rb", "1a", 0, 0, 0], ["Tl", "1b", "1/3", "2/3", 0.4298], ["Cl", "1c", "2/3", "1/3", 0.6967], ["F", "1c", "2/3", "1/3", 0.1985]]}}, "values": {"formation_energy_eV_per_atom": -2.018, "energy_above_hull_meV_per_atom": 68, "cohesive_energy_eV_per_atom": 3.36, "band_gap_eV": 3.98, "gap_is_direct": false, "least_direct_gap_eV": 4.06, "density_g_per_cm3": 5.42, "volume_Å3_per_atom": 26.37, "magnetic_order": "none", "formation_energy_with_spin_orbit_eV_per_atom": -1.973, "band_gap_with_spin_orbit_eV": 3.75, "least_direct_gap_with_spin_orbit_eV": 3.83, "dimensions_of_bonding": 3, "is_polar": true, "nearest_neighbours_Å": {"Rb–F": 2.77, "Tl–F": 2.86, "Tl–Cl": 3.1}, "neighbours": {"Rb": "3 F at 2.77 Å and 3 Cl at 3.24 Å [RbF₃Cl₃ trigonal prism]", "Tl": "3 F at 2.86 Å and 3 Cl at 3.10 Å", "Cl": "3 Tl at 3.10 Å and 3 Rb at 3.24 Å", "F": "3 Rb at 2.77 Å and 3 Tl at 2.86 Å"}, "shortest_distances_of_other_pairs_Å": {"Rb–Tl": 3.88}, "lowest_mixture_of_other_formulas": [{"formula": "RbCl", "space_group": "Pm-3m", "share_of_atoms": 0.5, "formation_energy_eV_per_atom": -2.282, "structure_is_from": "the Materials Project"}, {"formula": "TlF", "space_group": "Pbcm", "share_of_atoms": 0.5, "formation_energy_eV_per_atom": -1.889, "structure_is_from": "the Materials Project"}], "energy_above_that_mixture_meV_per_atom": 68}, "notes_on_the_results": {"notes": ["Through its 3 Cl and 3 F, Tl shares edges with 6 Tl. That count leaves out Rb.", "The RbCl in the mixture lies 5 meV per atom below its usual form, which is in space group Fm-3m (COD 9009736).", "No moments survive from a start with parallel spins.", "The band gap is indirect, from K to L. The least direct gap lies at L."], "on_the_method": {"known_error": "On compounds with a large volume per atom in our tests, it missed measured formation enthalpies by 0.06 eV per atom and volumes by 1.7% on average. Its competing phases and elements may have used any of our builds. Put on one zero, their energies agreed within 0.13 meV per atom in nine of ten, but about one magnetic run in fifty ended in another state."}}, "run_times": {"relaxation_and_ground_state": ["The learned potential PET-MAD, first guess at the structure, which DFT may not use (4 atoms): 15 s on 4 vCPUs (AMD EPYC).", "Our DFT code, r²SCAN+rVV10 single point, 2 runs (4 atoms): 3 s (75 k-points) and 5 s (108 k-points, spin-polarised) on 4 vCPUs (Intel Xeon).", "Our DFT code, r²SCAN+rVV10 relaxation, 2 runs (4 atoms): 7 s (405 k-points, 2 steps) and 16 s (108 k-points, 7 steps) on 4 vCPUs (Intel Xeon).", "Our DFT code, r²SCAN+rVV10 single point with band energies, 2 runs (4 atoms, 108 k-points): 5 s (bands at 8 k-points) and 13 s (bands at 71 k-points) on 4 vCPUs (Intel Xeon).", "Our DFT code, r²SCAN+rVV10+SOC single point with band energies (4 atoms, 75 k-points, bands at 9 k-points): 5 s on 4 vCPUs (Intel Xeon).", "Our DFT code, r²SCAN+rVV10+SOC single point with band energies (4 atoms, 75 k-points, with a search for the band edges over many further k-points): 6 s on 16 vCPUs (Intel Xeon).", "Together these used 6.2 vCPU-minutes."]}}